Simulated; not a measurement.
{"formula": "Hf2Ti3Sn", "space_group": "Fmmm", "property": "Bader charges", "method": {"name": "r²SCAN, with Bader's analysis of the density", "program": "our DFT code", "known_error": "In our tests on over 100 crystals, our DFT code's and VASP's mean charges of an element differed by 0.01 e in the median, and by about 0.3 e at most, in perchlorates, where our DFT code's match a calculation with all the electrons."}, "notes": ["A Bader charge is not an oxidation state: in a salt it's usually smaller, and in an alloy it also counts how the atoms share the space.", "Our own script averages the atoms' charges, and gives any maximum of the density on a bond between two like atoms of a non-metal or metalloid to those atoms.", "Electrons between the atoms, as in an electride, count as an atom's unless the density has a maximum there.", "The values leave out spin–orbit coupling."], "caution": "The crystal's structure or ground state is in some doubt; see the notes after the results.", "structure": {"cell": {"a": 5.976, "b": 9.617, "c": 16.419}, "sites": [["Hf", "8f", 0.25, 0.25, 0.25], ["Hf", "8g", 0.244, 0, 0], ["Ti", "8i", 0, 0, 0.1604], ["Ti", "16m", 0, 0.2509, 0.0813], ["Sn", "8i", 0, 0, 0.3315]], "relaxed_in": "r²SCAN", "starting_structure": "a calculated one from the Alexandria database"}, "values": {"mean_charges_e": {"Hf": 0.44, "Ti": 0.26, "Sn": -1.6}, "mean_basin_volumes_Å3": {"Hf": 19.9, "Ti": 16.4, "Sn": 28.4}, "electrons_outside_the_atoms_per_formula_unit": 0.07}, "ground_state": {"method": "r²SCAN", "program": "our DFT code", "energy_above_hull_meV_per_atom": 62, "magnetic_order": "antiferromagnetic", "kind_of_order_is_decided_in_this_method": false}, "notes_on_the_results": {"notes": ["The density has maxima away from the nuclei, whose 0.07 electrons per formula unit belong to no atom.", "The remaining notes are on the crystal's structure and ground state.", "The magnetic order is undecided, since the lowest states are too close to rank with confidence. Only some starts reach its moments, and DFT often gives such a metal moments that the real one lacks, so this one's may not be real."]}, "run_times": {"this_property": ["Our DFT code, r²SCAN single point with Bader charges (12 atoms, 384 k-points, spin-polarised): 1.7 min on 16 vCPUs (AMD EPYC)."]}}